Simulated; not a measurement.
{"formula": "La2MgZn4Ge3", "space_group": "P-4m2", "property": "relaxed structure and formation energy", "method": {"name": "r²SCAN", "program": "dft", "known_error": "On alloys and other crystals with few anions or none in our tests, it missed measured formation enthalpies by 0.05 eV per atom and volumes by 1.5% on average. Its competing phases and elements may have used any of our builds. Put on one zero, their energies agreed within 0.13 meV per atom in nine of ten, but about one magnetic run in fifty ended in another state."}, "notes": ["A learned potential took the relaxation's first steps, and DFT finished it. No distortion of lower symmetry was looked for, except any that an order of spins or orbitals brings, so the crystal may be unstable against one.", "The hull is built from a list of measured and predicted phases of these elements, in the same method. Most of those were relaxed by a learned potential and then loosely by DFT, which in a few left the potential's cell as it was.", "The states at the Fermi level are averaged over about 0.1 eV.", "A label such as Zn1 counts that element's sites, in the structure's order.", "Our list of phases has no other structure of this formula, so none was compared."], "structure": {"cell": {"a": 4.295, "c": 10.844}, "sites": [["La", "2g", 0, 0.5, 0.2584], ["Mg", "1a", 0, 0, 0], ["Zn", "1c", 0.5, 0.5, 0.5], ["Zn", "1d", 0, 0, 0.5], ["Zn", "2g", 0, 0.5, 0.8601], ["Ge", "1b", 0.5, 0.5, 0], ["Ge", "2g", 0, 0.5, 0.6323]], "relaxed_in": "r²SCAN", "before_relaxation": {"source": "a calculated one from the Alexandria database", "space_group": "P-4m2", "cell": {"a": 4.306, "c": 11.028}, "sites": [["La", "2g", 0, 0.5, 0.2583], ["Mg", "1a", 0, 0, 0], ["Zn", "1c", 0.5, 0.5, 0.5], ["Zn", "1d", 0, 0, 0.5], ["Zn", "2g", 0, 0.5, 0.8603], ["Ge", "1b", 0.5, 0.5, 0], ["Ge", "2g", 0, 0.5, 0.6347]]}}, "values": {"formation_energy_eV_per_atom": -0.505, "energy_above_hull_meV_per_atom": 70, "cohesive_energy_eV_per_atom": 3.21, "band_gap_eV": 0.0, "states_at_fermi_level_per_eV_per_atom": 0.25, "unenhanced_sommerfeld_coefficient_mJ_per_K2_per_mol_of_atoms": 0.6, "density_g_per_cm3": 6.49, "volume_Å3_per_atom": 20.0, "magnetic_order": "none", "dimensions_of_bonding": 3, "is_polar": false, "nearest_neighbours_Å": {"Zn–Ge": 2.47, "Mg–Zn": 2.63, "La–Ge": 3.26}, "neighbours": {"La": "6 Ge (4 at 3.26 and 2 at 3.53 Å), 8 Zn (4 at 3.30 and 4 at 3.39 Å) and 2 Mg at 3.53 Å [1 more Ge at 4.05 Å]", "Mg": "4 Zn at 2.63 Å, 4 Ge at 3.04 Å and 4 La at 3.53 Å [distorted cuboctahedron]", "Zn1 and Zn2": "4 Ge at 2.58 Å, 4 Zn at 3.04 Å and 4 La at 3.39 Å", "Zn3": "3 Ge (1 at 2.47 and 2 at 2.63 Å), 2 Mg at 2.63 Å and 4 La at 3.30 Å", "Ge1": "4 Zn at 2.63 Å, 4 Mg at 3.04 Å and 4 La at 3.53 Å [distorted cuboctahedron]", "Ge2": "5 Zn (1 at 2.47 and 4 at 2.58 Å) and 4 La at 3.26 Å"}, "lowest_mixture_of_other_formulas": [{"formula": "La2Zn6Ge3", "space_group": "P-62m", "share_of_atoms": 0.55, "formation_energy_eV_per_atom": -0.513, "structure_is_from": "the Materials Project"}, {"formula": "LaZnGe", "space_group": "P6_3/mmc", "share_of_atoms": 0.3, "formation_energy_eV_per_atom": -0.802, "structure_is_by_analogy": true}, {"formula": "Mg2Ge", "space_group": "Fm-3m", "share_of_atoms": 0.15, "formation_energy_eV_per_atom": -0.351, "structure_is_from": "the Materials Project"}], "energy_above_that_mixture_meV_per_atom": 70}, "notes_on_the_results": {"notes": ["The formation energy is relative to double hcp La, hcp Mg, hcp Zn and diamond Ge.", "No lower state came from starting with parallel or opposed spins.", "Its electrons could fill whole bands, but these overlap the next by at least 0.74 eV."]}, "run_times": {"relaxation_and_ground_state": ["The learned potential PET-MAD, first guess at the structure, which DFT may not use (10 atoms): 14 s on 4 vCPUs (AMD EPYC).", "r²SCAN single point, 8 runs (10 atoms): from 12 s (192 k-points, light settings) to 31 s (192 k-points, spin-polarised, light settings) on 4 vCPUs (AMD EPYC), summing to 2.8 min.", "r²SCAN single point, 4 runs (20 atoms, spin-polarised, light settings): from 10 s (98 k-points) to 22 s (96 k-points) on 16 vCPUs (AMD EPYC), summing to 59 s.", "r²SCAN relaxation (10 atoms, 196 k-points, 5 steps): 9 s on 16 vCPUs (Intel Xeon).", "r²SCAN single point with band energies (10 atoms, 256 k-points, bands at 121 k-points): 12 s on 16 vCPUs (AMD EPYC).", "Together these used 33 vCPU-minutes."]}}